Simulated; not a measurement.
{"formula": "Ba2PaO3N", "space_group": "Immm", "property": "relaxed structure and formation energy", "method": {"name": "r²SCAN", "program": "dft", "known_error": "On compounds of Pa to Cm in our tests, with or without rVV10, it missed over 50 measured formation enthalpies by 0.07 to 0.08 eV per atom and 147 volumes by 2.2% on average. Its competing phases and elements may have used any of our builds. Put on one zero, their energies agreed within 0.13 meV per atom in nine of ten, but about one magnetic run in fifty ended in another state."}, "notes": ["A learned potential took the relaxation's first steps, and DFT finished it. No distortion of lower symmetry was looked for, except any that an order of spins or orbitals brings, so the crystal may be unstable against one.", "The values with spin–orbit coupling rest on a further run, with no atom moved. All the others leave it out. With Pa to Cm we haven't tested the coupling's effect on the formation energy against measurement, and it can differ much between functionals and between programs.", "The hull is built from a list of measured and predicted phases of these elements, in the same method. Most of those were relaxed by a learned potential and then loosely by DFT, which in a few left the potential's cell as it was.", "In our tests the cohesive energies of Th to Cm missed by up to 1 eV per atom.", "A label such as O1 counts that element's sites, in the structure's order.", "The formation energy is relative to bcc Ba, tetragonal Pa, O₂ molecules and N₂ molecules.", "Our list of phases has no other structure of this formula, so none was compared.", "Few compounds of Pa have been made, so a missing competing phase is likelier than usual.", "Protactinium has no stable isotope, so this crystal is radioactive.", "Where empty 5f levels set the gap, that in r²SCAN can be far narrower than a hybrid functional's, and we haven't tested it against measurement.", "With spin–orbit coupling a gap in r²SCAN is usually too narrow, so it needn't be nearer the real one than the gap without."], "structure": {"cell": {"a": 4.38, "b": 4.467, "c": 13.599}, "sites": [["Ba", "4i", 0, 0, 0.3526], ["Pa", "2a", 0, 0, 0], ["O", "2d", 0.5, 0, 0.5], ["O", "4i", 0, 0, 0.1635], ["N", "2b", 0, 0.5, 0.5]], "relaxed_in": "r²SCAN", "before_relaxation": {"source": "a calculated one from the Alexandria database", "space_group": "Immm", "cell": {"a": 4.421, "b": 4.493, "c": 13.725}, "sites": [["Ba", "4i", 0, 0, 0.3533], ["Pa", "2a", 0, 0, 0], ["O", "2d", 0.5, 0, 0.5], ["O", "4i", 0, 0, 0.1623], ["N", "2b", 0, 0.5, 0.5]]}}, "values": {"formation_energy_eV_per_atom": -2.922, "energy_above_hull_meV_per_atom": 0, "cohesive_energy_eV_per_atom": 6.32, "band_gap_eV": 2.0, "gap_is_direct": true, "least_direct_gap_eV": 2.0, "density_g_per_cm3": 7.09, "volume_Å3_per_atom": 19.01, "magnetic_order": "none", "formation_energy_with_spin_orbit_eV_per_atom": -2.935, "band_gap_with_spin_orbit_eV": 1.82, "least_direct_gap_with_spin_orbit_eV": 1.82, "dimensions_of_bonding": 3, "is_polar": false, "nearest_neighbours_Å": {"Pa–N": 2.19, "Pa–O": 2.22, "Ba–O": 2.57}, "neighbours": {"Ba": "7 O (1 at 2.57, 2 at 2.97 and 4 at 3.14 Å) and 2 N at 3.00 Å", "Pa": "2 N at 2.19 Å and 4 O (2 at 2.22 and 2 at 2.23 Å) [PaN₂O₄ octahedron]", "O1": "2 Pa at 2.23 Å (180° apart) and 4 Ba at 2.97 Å", "O2": "1 Pa at 2.22 Å and 5 Ba (1 at 2.57 and 4 at 3.14 Å)", "N": "2 Pa at 2.19 Å (180° apart) and 4 Ba at 3.00 Å"}, "shortest_distances_of_other_pairs_Å": {"Ba–Pa": 3.72}, "lowest_mixture_of_other_formulas": [{"formula": "BaPaO2N", "space_group": "P4/mbm", "share_of_atoms": 0.714, "formation_energy_eV_per_atom": -2.978, "structure_is_from": "our own calculations"}, {"formula": "BaO", "space_group": "Fm-3m", "share_of_atoms": 0.286, "formation_energy_eV_per_atom": -2.759, "structure_is_from": "the Materials Project"}], "energy_above_that_mixture_meV_per_atom": -6}, "notes_on_the_results": {"notes": ["Through its 7 O and 2 N, Ba shares faces with 5 Ba and 4 Pa, edges with 4 Ba, and corners with 8 Ba and 1 Pa. Through its 4 O and 2 N, Pa shares faces with 8 Ba, and corners with 2 Ba and 4 Pa (Pa–N/O–Pa 180°).", "The relaxed crystal is itself among the listed phases, one from Alexandria.", "No moments survive from a start with parallel spins.", "The band gap is direct, at the zone-boundary point k = (0, 0, 1). Here k is in the reciprocal axes of the conventional cell."]}, "run_times": {"relaxation_and_ground_state": ["The learned potential PET-MAD, first guess at the structure, which DFT may not use (7 atoms): 16 s on 4 vCPUs (AMD EPYC).", "r²SCAN single point, 3 runs (7 atoms): from 4 s (64 k-points) to 10 s (288 k-points) on 4 vCPUs (Intel Xeon), summing to 21 s.", "r²SCAN relaxation (7 atoms, 64 k-points, 6 steps): 6 s on 4 vCPUs (AMD EPYC).", "r²SCAN single point with band energies, 2 runs (7 atoms, 64 k-points): 5 s (bands at 4 k-points) and 9 s (bands at 93 k-points) on 4 vCPUs (Intel Xeon).", "r²SCAN+SOC single point with band energies (7 atoms, 64 k-points, bands at 8 k-points): 8 s on 4 vCPUs (Intel Xeon).", "r²SCAN+SOC single point with band energies (7 atoms, 64 k-points, with a search for the band edges over many further k-points): 6 s on 16 vCPUs (AMD EPYC).", "Together these used 5.9 vCPU-minutes."]}}